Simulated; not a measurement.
{"series": "Knocking F, kicked with any ligands of its own, off bare cubic TaN(100), along the normal, after a modification (2 in the cell, or 2.6 per nm²)", "what_changes": "the modifier, and with it the site", "about": "These values are gathered from the members' own records, and the series may have further members that aren't given here. A pair of members is compared in the methods that have both. The methods disagree on it if two put it in opposite orders, each by more than any stated margin, and it's otherwise too close to tell if one is within that margin. Signs are counted likewise. A percentage is null where the mean size is within the margin. Agreement between methods doesn't show that they're right.", "quantities": [{"quantity": "the least kick that takes it off, in eV", "methods_and_checks": ["Molecular dynamics in r²SCAN in VASP, on few k-points, with each threshold found to within 3%. Where surfaces are compared, each has one site, chosen for its few bonds to the host, and beside a foreign atom if any is. It needn't be the easiest site. A group's atoms all get the same velocity, and the threshold for a recoil of just one of them could be quite different. A sample was searched again in other functionals. Three thresholds in r²SCAN were checked against electron-beam damage. A threshold's largest part is the energy to free an atom, which was checked by 24 elements' cohesive energies, without zero-point or spin–orbit terms. In r²SCAN those are a mean of 0.36 eV (6%) off, and the differences between elements 0.51 eV (25%), of which 94% have the right sign. The three thresholds meet the marks that were set beforehand, and those differences miss theirs, of 20%. Neither check has a surface of this sort, so it's unchecked."], "members": [{"member": "N replaced by 3 F: F from atom 65, with 1 bond to Ta", "note": "Its own record lists doubts.", "r²SCAN": 6.28}, {"member": "added F: F from atom 64, with 1 bond to Ta", "note": "Its own record lists doubts.", "r²SCAN": 6.1}]}, {"quantity": "the frozen removal energy, in eV", "methods_and_checks": ["In VASP, on few k-points. The energy to take the kicked atoms far away with every atom frozen, theirs and the slab's, as single points on the r²SCAN structure. The slab and the free atoms are each neutral, and each the lowest that a few starting spins led to. The other methods start from r²SCAN's electronic states, and only rVV10 has long-range dispersion. Nothing relaxes, so it's more than a desorption energy. It can't be measured."], "members": [{"member": "N replaced by 3 F: F from atom 65, with 1 bond to Ta", "note": "Its own record lists doubts.", "r²SCAN": 6.09, "r²SCAN+rVV10": 6.15, "PBEsol": 6.32, "RPBE": 5.76}, {"member": "added F: F from atom 64, with 1 bond to Ta", "note": "Its own record lists doubts.", "r²SCAN": 6.15, "r²SCAN+rVV10": 6.2, "PBEsol": 6.33, "RPBE": 5.79}], "agreement": {"margin": 0.1, "all methods": {"on_each_member's_sign": {"agree": 2, "disagree": 0}, "on_each_pair's_order": {"agree": 0, "disagree": 0, "too_close_to_tell": 1}}, "r²SCAN+rVV10 against r²SCAN": {"on_each_member's_sign": {"agree": 2, "disagree": 0}, "on_each_pair's_order": {"agree": 0, "disagree": 0, "too_close_to_tell": 1}, "mean_difference": 0.055, "mean_absolute_difference_as_percent_of_the_mean_size": 0.9, "mean_absolute_difference_in_changes_between_members_as_percent_of_their_mean_size": null}, "PBEsol against r²SCAN": {"on_each_member's_sign": {"agree": 2, "disagree": 0}, "on_each_pair's_order": {"agree": 0, "disagree": 0, "too_close_to_tell": 1}, "mean_difference": 0.205, "mean_absolute_difference_as_percent_of_the_mean_size": 3.3, "mean_absolute_difference_in_changes_between_members_as_percent_of_their_mean_size": null}, "RPBE against r²SCAN": {"on_each_member's_sign": {"agree": 2, "disagree": 0}, "on_each_pair's_order": {"agree": 0, "disagree": 0, "too_close_to_tell": 1}, "mean_difference": -0.345, "mean_absolute_difference_as_percent_of_the_mean_size": 5.6, "mean_absolute_difference_in_changes_between_members_as_percent_of_their_mean_size": null}}}]}